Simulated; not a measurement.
{"formula": "V2O5", "space_group": "Pmmn", "property": "lattice thermal conductivity", "of": {"temperature_K": 300}, "method": {"name": "the phonons' Boltzmann equation with three-phonon, four-phonon and isotope scattering, and wave-like tunnelling between branches, on forces from r²SCAN+rVV10", "program": "The DFT code, phono3py 4.13 and FourPhonon 1.3, with our own scripts for the force constants", "known_error": "In our test of r²SCAN near 300 K on 44 crystals that are bonded in three dimensions, it lay typically 13% above single crystals' measured values and 50% above polycrystals', and one in ten was off by a factor of 2."}, "notes": ["The conductivity is a mean over directions, for the perfect lattice as it is at 0 K, whether or not that survives to this temperature.", "The force constants were fitted to the forces in 100 randomly displaced supercells, with Born charges found by perturbation theory with r²SCAN.", "The strongest bonds set the cubic forces' share, which says little of a loosely held atom.", "The carriers' medians are weighted by the heat that each mode carries, and that of the free path needn't be the product of the other two. These medians follow whichever modes still carry the heat, so more scattering can raise them.", "The carriers' speed along a direction is only its part that way, and the figures that name no direction are of the mean.", "Branches are counted from the lowest at each wavevector.", "The phonons' mesh has 715 wavevectors, and a listed mode's share of the heat is that of all its equivalent wavevectors together. The modes nearest Γ also stand for the longer waves that the mesh misses, so their shares, and those of the lowest frequencies, depend on the mesh.", "Tunnelling between branches is in the conductivity, and is left out of the shares of the heat and of the medians. Tunnelling isn't calculated again for any figure in grains, with one isotope or without four-phonon scattering.", "The grains' walls are taken to scatter every phonon.", "Wavevectors q are in the reciprocal axes of the conventional cell.", "The remaining notes are on the crystal's structure and ground state.", "A real form can lie above another if it is made at high pressure or temperature. DFT can also misrank two forms, as r²SCAN puts rutile above anatase, and hcp Co above bcc.", "In our tests on thirteen oxides of pentavalent V, the gap in r²SCAN was from 13% narrower than the measured one to 30% wider, and more often wider."], "caution": "The crystal's structure or ground state is in some doubt; see the notes after the results.", "structure": {"origin_choice": 2, "cell": {"a": 3.535, "b": 11.564, "c": 4.222}, "sites": [["V", "4e", 0.25, 0.1018, 0.1118], ["O", "2a", 0.25, 0.25, 1.0064], ["O", "4e", 0.25, 0.1032, 0.4852], ["O", "4e", 0.25, 0.5687, 0.9962]], "relaxed_in": "r²SCAN+rVV10", "starting_structure": "a measured one from the Crystallography Open Database"}, "values": {"conductivity_W_per_m_K": 7.0, "conductivity_by_axis_W_per_m_K": {"a": 11, "b": 6.4, "c": 3.7}, "isotopically_pure_conductivity_W_per_m_K": 7.0, "conductivity_in_100_nm_grains_W_per_m_K": 5.2, "lattice_thermal_diffusivity_mm2_per_s": 2.9, "isochoric_heat_capacity_MJ_per_m3_K": 2.39, "heat_carriers": {"median_free_path_nm": 15, "median_speed_km_per_s": 3.3, "median_lifetime_ps": 4.7, "percent_of_heat_capacity_that_carries_half_the_heat": 2.2}, "heat_carriers_along_the_best_direction": {"median_speed_km_per_s": 3.1, "median_lifetime_ps": 4.5, "percent_of_heat_capacity_that_carries_half_the_heat": 1.6}, "heat_carriers_along_the_worst_direction": {"median_speed_km_per_s": 2.0, "median_lifetime_ps": 3.1, "percent_of_heat_capacity_that_carries_half_the_heat": 2.2}, "frequency_below_which_heat_is_carried_cm-1": {"50%": 91, "90%": 361}, "percent_of_heat_by_frequency_cm-1": {"0 to 100": 55, "100 to 200": 28, "200 to 300": 3, "300 to 400": 6, "400 to 500": 3, "500 to 600": 1, "over 600": 4}, "percent_of_heat_by_branch": {"1": 14, "2": 18, "3": 19, "4": 7, "5": 9, "6": 6, "7 to 42": 27}, "modes_that_carry_the_most_heat": [{"branch": 3, "at": "q = (1/13, 0, 0)", "equivalent_wavevectors": 2, "frequency_cm-1": 63, "speed_km_per_s": 8.2, "lifetime_ps": 24, "percent_of_heat": 3.4}, {"branch": 2, "at": "q = (1/13, 0, 0)", "equivalent_wavevectors": 2, "frequency_cm-1": 27, "speed_km_per_s": 4.0, "lifetime_ps": 93, "percent_of_heat": 3.1}, {"branch": 1, "at": "q = (0, 1/5, 0)", "equivalent_wavevectors": 2, "frequency_cm-1": 21, "speed_km_per_s": 3.4, "lifetime_ps": 160, "percent_of_heat": 2.9}, {"branch": 3, "at": "q = (1/13, 0, 1/11)", "equivalent_wavevectors": 4, "frequency_cm-1": 69, "speed_km_per_s": 7.6, "lifetime_ps": 14, "percent_of_heat": 2.7}, {"branch": 3, "at": "q = (0, 1/5, 0)", "equivalent_wavevectors": 2, "frequency_cm-1": 46, "speed_km_per_s": 7.5, "lifetime_ps": 32, "percent_of_heat": 2.7}, {"branch": 3, "at": "q = (0, 1/5, 1/11)", "equivalent_wavevectors": 4, "frequency_cm-1": 56, "speed_km_per_s": 5.9, "lifetime_ps": 14, "percent_of_heat": 1.6}, {"branch": 5, "at": "q = (1/13, 1/5, 1/11)", "equivalent_wavevectors": 8, "frequency_cm-1": 84, "speed_km_per_s": 5.5, "lifetime_ps": 7.8, "percent_of_heat": 1.4}, {"branch": 2, "at": "q = (0, 1/5, 1/11)", "equivalent_wavevectors": 4, "frequency_cm-1": 31, "speed_km_per_s": 3.3, "lifetime_ps": 34, "percent_of_heat": 1.2}], "heat_capacity_weighted_anharmonic_linewidth_percent_of_frequency": 2.4, "cubic_forces_at_classical_thermal_displacements_percent_of_harmonic": 15, "four_phonon_percent_of_heat_carrying_phonons_scattering": 13, "tunnelling_percent_of_conductivity": 6}, "measured": ["Measured: thermal conductivity 4.4 W/(m K) (298 K)."], "ground_state": {"method": "r²SCAN+rVV10", "program": "dft", "energy_above_hull_meV_per_atom": 13, "magnetic_order": "none"}, "notes_on_the_results": {"notes": ["The conductivity would be 18% higher without four-phonon scattering, and 1% lower in the relaxation-time approximation.", "Our own correction for the longest sound waves, which phono3py's mesh samples poorly, gives 10% of the conductivity.", "A separate calculation of its harmonic spectrum, by frozen waves, found no imaginary mode at its own wavevectors.", "The remaining notes are on the crystal's structure and ground state.", "The crystal lies 13 meV per atom above another structure of this formula, one from our own calculations in space group P4/n."]}, "run_times": {"this_property": ["Drawing of randomly displaced supercells: 2 s on 4 vCPUs (AMD EPYC).", "r²SCAN+rVV10 single point, 78 runs: from 6 s (70 atoms, 4 k-points) to 16 s (70 atoms, 2×2×2 k-mesh) on 16 vCPUs (AMD EPYC), summing to 13 min.", "r²SCAN+rVV10 single point, 26 runs: from 11 s (42 atoms, 4 k-points) to 24 s (56 atoms, 4 k-points) on 4 vCPUs (AMD EPYC), summing to 7.1 min.", "r²SCAN DFPT permittivity and Born charges with their ground state (14 atoms, 100 k-points, further k-points of its own for the field's response): 11 s on 16 vCPUs (AMD EPYC).", "phono3py and FourPhonon, phonon Boltzmann transport with three-phonon scattering and randomly sampled four-phonon processes, after a fit of force constants to given forces (14 atoms, 715 three-phonon q-points): 5.0 min on 16 vCPUs (AMD EPYC).", "Together these used 5.3 vCPU-hours."]}}